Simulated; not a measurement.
{"series": "Fluorite oxides with 2 In on cation sites and 1 anion vacancy, in a cell of 32 formula units, as a (111) film at -2% strain", "what_changes": "the host", "about": "These values are gathered from the members' own records, and the series may have further members that aren't given here. A pair of members is compared in the methods that have both. The methods disagree on it if two put it in opposite orders, each by more than any stated margin, and it's otherwise too close to tell if one is within that margin. Signs are counted likewise. A percentage is null where the mean size is within the margin. Agreement between methods doesn't show that they're right.", "quantities": [{"quantity": "the tetragonal (P4₂/nmc) phase's energy over that of the polar phase in the film's named orientation, in meV per formula unit"}, {"quantity": "the best-oriented polar phase's energy over that of the polar phase in the film's named orientation, in meV per formula unit"}, {"quantity": "the polar phase's gap, in eV", "methods_and_checks": ["DFT, from structures that the learned potential PET-MAD proposed. Each semilocal functional has its own relaxations, and any other method is a single point on those of r²SCAN+rVV10. A film is a bulk cell, strained from its own composition's stress-free polar phase. The gap counts a defect's level. The nearest checks against measurements follow. The HSE06 gap, against a film of Hf0.5Zr0.5O2: 6% too high on 1 value (mark 10%). This met our marks."], "members": [{"member": "HfO2", "r²SCAN+rVV10": 3.95, "r²SCAN": 4.02, "PBEsol": 3.51, "LDA": 3.49, "HSE06": 5.09}, {"member": "ZrO2", "r²SCAN+rVV10": 3.85, "r²SCAN": 3.91, "PBEsol": 3.43, "LDA": 3.42, "HSE06": 4.97}], "agreement": {"margin": 0.03, "all methods": {"on_each_member's_sign": {"agree": 2, "disagree": 0}, "on_each_pair's_order": {"agree": 1, "disagree": 0}}, "r²SCAN against r²SCAN+rVV10": {"on_each_member's_sign": {"agree": 2, "disagree": 0}, "on_each_pair's_order": {"agree": 1, "disagree": 0}, "mean_difference": 0.065, "mean_absolute_difference_as_percent_of_the_mean_size": 1.7, "mean_absolute_difference_in_changes_between_members_as_percent_of_their_mean_size": 10.0}, "PBEsol against r²SCAN+rVV10": {"on_each_member's_sign": {"agree": 2, "disagree": 0}, "on_each_pair's_order": {"agree": 1, "disagree": 0}, "mean_difference": -0.43, "mean_absolute_difference_as_percent_of_the_mean_size": 11.0, "mean_absolute_difference_in_changes_between_members_as_percent_of_their_mean_size": 20.0}, "LDA against r²SCAN+rVV10": {"on_each_member's_sign": {"agree": 2, "disagree": 0}, "on_each_pair's_order": {"agree": 1, "disagree": 0}, "mean_difference": -0.445, "mean_absolute_difference_as_percent_of_the_mean_size": 11.4, "mean_absolute_difference_in_changes_between_members_as_percent_of_their_mean_size": 30.0}, "HSE06 against r²SCAN+rVV10": {"on_each_member's_sign": {"agree": 2, "disagree": 0}, "on_each_pair's_order": {"agree": 1, "disagree": 0}, "mean_difference": 1.13, "mean_absolute_difference_as_percent_of_the_mean_size": 29.0, "mean_absolute_difference_in_changes_between_members_as_percent_of_their_mean_size": 20.0}}}, {"quantity": "the barrier to uniform reversal by the tetragonal structure, in meV per formula unit"}, {"quantity": "the barrier to uniform reversal across the cation planes, in meV per formula unit"}, {"quantity": "the barrier on the lowest free path found, in meV per formula unit"}, {"quantity": "the polarisation that reverses by the tetragonal structure, in μC/cm²", "methods_and_checks": ["DFT, from structures that the learned potential PET-MAD proposed. Each semilocal functional has its own relaxations, and any other method is a single point on those of r²SCAN+rVV10. A film is a bulk cell, strained from its own composition's stress-free polar phase. The nearest checks against measurements follow, for r²SCAN+rVV10. The polarisation by the tetragonal route, against spontaneous ones inferred from Y-doped HfO2 films: 12% off on 3 values (mark 20%). This met our marks. That polarisation, against √3 times the remanent one of (111) HfO2 films with Ce, Y or Zr: 2.1 times as large on 5 values (mark 20%); the changes are 46% off; 2 of 2 go the right way. This missed our marks. A remanent value counts only the part of a film that is polar and switches."], "members": [{"member": "HfO2", "r²SCAN+rVV10": 53.1, "r²SCAN": 51.4, "PBEsol": 53.3, "LDA": 55.5}, {"member": "ZrO2", "r²SCAN+rVV10": 52.3, "r²SCAN": 50.4, "PBEsol": 52.7, "LDA": 54.0}], "agreement": {"margin": 0.3, "all methods": {"on_each_member's_sign": {"agree": 2, "disagree": 0}, "on_each_pair's_order": {"agree": 1, "disagree": 0}}, "r²SCAN against r²SCAN+rVV10": {"on_each_member's_sign": {"agree": 2, "disagree": 0}, "on_each_pair's_order": {"agree": 1, "disagree": 0}, "mean_difference": -1.8, "mean_absolute_difference_as_percent_of_the_mean_size": 3.4, "mean_absolute_difference_in_changes_between_members_as_percent_of_their_mean_size": 25.0}, "PBEsol against r²SCAN+rVV10": {"on_each_member's_sign": {"agree": 2, "disagree": 0}, "on_each_pair's_order": {"agree": 1, "disagree": 0}, "mean_difference": 0.3, "mean_absolute_difference_as_percent_of_the_mean_size": 0.6, "mean_absolute_difference_in_changes_between_members_as_percent_of_their_mean_size": 25.0}, "LDA against r²SCAN+rVV10": {"on_each_member's_sign": {"agree": 2, "disagree": 0}, "on_each_pair's_order": {"agree": 1, "disagree": 0}, "mean_difference": 2.05, "mean_absolute_difference_as_percent_of_the_mean_size": 3.9, "mean_absolute_difference_in_changes_between_members_as_percent_of_their_mean_size": 87.5}}}, {"quantity": "the polarisation that reverses across the cation planes, in μC/cm²", "methods_and_checks": ["DFT, from structures that the learned potential PET-MAD proposed. Each semilocal functional has its own relaxations, and any other method is a single point on those of r²SCAN+rVV10. A film is a bulk cell, strained from its own composition's stress-free polar phase. The nearest checks against measurements follow, for r²SCAN+rVV10. The polarisation by the tetragonal route, against spontaneous ones inferred from Y-doped HfO2 films: 12% off on 3 values (mark 20%). This met our marks. That polarisation, against √3 times the remanent one of (111) HfO2 films with Ce, Y or Zr: 2.1 times as large on 5 values (mark 20%); the changes are 46% off; 2 of 2 go the right way. This missed our marks. A remanent value counts only the part of a film that is polar and switches."], "members": [{"member": "HfO2", "r²SCAN+rVV10": 67.0, "r²SCAN": 68.1, "PBEsol": 66.8, "LDA": 66.7}, {"member": "ZrO2", "r²SCAN+rVV10": 66.2, "r²SCAN": 67.4, "PBEsol": 66.2, "LDA": 67.0}], "agreement": {"margin": 0.3, "all methods": {"on_each_member's_sign": {"agree": 2, "disagree": 0}, "on_each_pair's_order": {"agree": 0, "disagree": 0, "too_close_to_tell": 1}}, "r²SCAN against r²SCAN+rVV10": {"on_each_member's_sign": {"agree": 2, "disagree": 0}, "on_each_pair's_order": {"agree": 1, "disagree": 0}, "mean_difference": 1.15, "mean_absolute_difference_as_percent_of_the_mean_size": 1.7, "mean_absolute_difference_in_changes_between_members_as_percent_of_their_mean_size": 12.5}, "PBEsol against r²SCAN+rVV10": {"on_each_member's_sign": {"agree": 2, "disagree": 0}, "on_each_pair's_order": {"agree": 1, "disagree": 0}, "mean_absolute_difference_as_percent_of_the_mean_size": 0.2, "mean_absolute_difference_in_changes_between_members_as_percent_of_their_mean_size": 25.0}, "LDA against r²SCAN+rVV10": {"on_each_member's_sign": {"agree": 2, "disagree": 0}, "on_each_pair's_order": {"agree": 0, "disagree": 0, "too_close_to_tell": 1}, "mean_difference": 0.25, "mean_absolute_difference_as_percent_of_the_mean_size": 0.8, "mean_absolute_difference_in_changes_between_members_as_percent_of_their_mean_size": 137.5}}}]}